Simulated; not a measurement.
{"formula": "Sr3TiO5", "space_group": "I4/mcm", "property": "lattice thermal conductivity", "of": {"temperature_K": 300}, "method": {"name": "harmonic phonons by finite displacements in r²SCAN", "program": "Our DFT code for the forces and phonopy 4.13 for the interpolation, with our own scripts for the force constants and sums", "known_error": "In our tests of r²SCAN, 11 of 136 crystals with a measured structure had an imaginary mode, and in 7 crystals whose lowest mode was at 20i to 73i cm⁻¹, VASP's lay within 9 cm⁻¹ of it."}, "notes": ["Wavevectors q are in the reciprocal axes of the conventional cell.", "The remaining notes are on the crystal's structure and ground state.", "In a wide-gap oxide of Ti, V, Nb, Ta, Mo or W, the gap in r²SCAN is typically 0 to 15% below the measured edge of absorption, by our tests."], "structure": {"cell": {"a": 6.897, "c": 11.448}, "sites": [["Sr", "4a", 0, 0, 0.25], ["Sr", "8h", 0.1791, 0.6791, 0], ["Ti", "4b", 0, 0.5, 0.25], ["O", "4c", 0, 0, 0], ["O", "16l", 0.1453, 0.6453, 0.3474]], "relaxed_in": "r²SCAN", "starting_structure": "a calculated one from the Alexandria database"}, "values": {"conductivity_W_per_m_K": null}, "ground_state": {"method": "r²SCAN", "program": "our DFT code", "energy_above_hull_meV_per_atom": 64, "magnetic_order": "none"}, "notes_on_the_results": {"notes": ["No conductivity was calculated, since the Boltzmann equation needs every phonon to be real.", "There are imaginary modes at 4 of the 4 wavevectors that were calculated. The lowest calculated mode is 131i cm⁻¹ at the zone-boundary point q = (0, 0, 1). It has 94% of its kinetic energy on O. O moves furthest. So the crystal would distort at 0 K, unless zero-point motion prevents it. Heat can make such a structure stable, which harmonic phonons can't show."]}, "run_times": {"this_property": ["Our DFT code, r²SCAN single point (18 atoms, 4×4×4 k-mesh): 15 s on 4 vCPUs (AMD EPYC).", "Our DFT code, r²SCAN single point, 41 runs: from 10 s (18 atoms, 4×4×4 k-mesh) to 52 s (36 atoms, 32 k-points) on 16 vCPUs (AMD EPYC), summing to 18 min.", "Our DFT code, r²SCAN DFPT permittivity and Born charges with their ground state (18 atoms, 32 k-points, further k-points of its own for the field's response): 13 s on 16 vCPUs (AMD EPYC).", "phonopy, phonon spectrum and thermal properties from given force constants (18 atoms): 3 s on 4 vCPUs (AMD EPYC).", "phonopy, phonon density of states from given force constants (18 atoms): 2 s on 4 vCPUs (AMD EPYC).", "Together these used 4.9 vCPU-hours."]}}